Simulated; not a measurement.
{"formula": "MnS2", "space_group": "P6_3mc", "property": "effective masses", "method": {"name": "r²SCAN+rVV10 without spin–orbit coupling or phonons, as the bare bands' conductivity masses, averaged over each edge's carriers at 300 K", "program": "The DFT code and BoltzTraP2 26.3.1", "known_error": "We have no test on magnets, whose masses depend strongly on the functional."}, "notes": ["A carrier's mass is the harmonic mean over directions.", "The distance to the next band is the least at one k-point, among the states within 0.1 eV of the edge.", "The masses are averaged over magnetic domains.", "The moments are held in their order, which a real crystal may have lost at 300 K. Another order, even of nearly the same energy, can halve or double a heavy mass.", "The magnetic cell is 4 times as large as the crystal's primitive cell. That folds the bands, so the next band can be the same one, brought from another wavevector.", "The remaining notes are on the crystal's structure and ground state.", "Without a U, the gap in r²SCAN+rVV10 of a compound with moments on an open d shell can be several times too narrow.", "r²SCAN+rVV10 can choose the wrong magnetic order, or give one to a crystal that really has none."], "caution": "Some of these results are doubtful; see the notes after them.", "structure": {"cell": {"a": 3.333, "c": 11.402}, "sites": [["Mn", "2b", "1/3", "2/3", 0], ["S", "2a", 0, 0, 0.116], ["S", "2b", "1/3", "2/3", 0.3843]], "relaxed_in": "r²SCAN+rVV10", "starting_structure": "a calculated one from the Open Quantum Materials Database"}, "values": {"electron_mass_mₑ": 1.1, "electron_masses_by_direction_mₑ": {"in the ab plane": 0.86, "along c": 3.1}, "electron_density_of_states_mass_mₑ": 2.4, "effective_density_of_conduction_states_at_300_K_per_cm3": 9.3e+19, "distance_to_the_next_conduction_band_of_its_spin_eV": 0.0, "hole_mass_mₑ": 0.63, "hole_masses_by_direction_mₑ": {"in the ab plane": 0.45, "along c": 3.6}, "hole_density_of_states_mass_mₑ": 1.1, "effective_density_of_valence_states_at_300_K_per_cm3": 2.8e+19, "distance_to_the_next_valence_band_of_its_spin_eV": 0.0}, "ground_state": {"method": "r²SCAN+rVV10", "program": "dft", "energy_above_hull_meV_per_atom": 0, "magnetic_order": "antiferromagnetic", "kind_of_order_is_decided_in_this_method": false}, "notes_on_the_results": {"notes": ["The real crystal may be a metal, without these band edges.", "The remaining notes are on the crystal's structure and ground state.", "A non-collinear magnetic order, of which none was calculated, is likely to be lower.", "In its magnetic order, a distortion strains the crystal by up to 0.4% and shifts atoms by up to 0.03 Å, which is averaged out in the structure that is given."]}, "run_times": {"this_property": ["r²SCAN+rVV10 single point with band energies, 7 runs (24 atoms, 144 k-points, spin-polarised): from 16 s (bands at 1 k-point) to 4.7 min (bands at 249 k-points) on 16 vCPUs, summing to 20 min.", "BoltzTraP2, band interpolation and Boltzmann transport (24 atoms, 24 bands, 679 irreducible k-points): 21 s on 4 vCPUs (AMD EPYC).", "Together these used 5.3 vCPU-hours."]}}